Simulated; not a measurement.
{"formula": "Pb4Sn3WO13", "space_group": "R3m", "property": "relaxed structure and formation energy", "method": {"name": "r²SCAN", "program": "dft", "known_error": "On oxides and halides in our tests, it missed measured formation enthalpies by 0.07 eV per atom and volumes by 1% on average. Its competing phases and elements may have used any of our builds. Put on one zero, their energies agreed within 0.13 meV per atom in nine of ten, but about one magnetic run in fifty ended in another state."}, "notes": ["A learned potential took the relaxation's first steps, and DFT finished it. No distortion of lower symmetry was looked for, except any that an order of spins or orbitals brings, so the crystal may be unstable against one.", "The values with spin–orbit coupling rest on a further run, with no atom moved. All the others leave it out. In our tests on four compounds of Pb, formation energies lay 0.12 eV per atom below measured enthalpies on average without the coupling, and 0.03 below with it.", "The hull is built from a list of measured and predicted phases of these elements, in the same method. Most of those were relaxed by a learned potential and then loosely by DFT, which in a few left the potential's cell as it was.", "In our tests the cohesive energies of 22 transition metals missed by 0.4 eV per atom on average, and a compound carries its elements' errors in proportion.", "Without spin–orbit coupling, which lowers free atoms of Tl, Pb, Bi and Po, the cohesive energy is too high.", "A label such as Pb1 counts that element's sites, in the structure's order.", "Our list of phases has no other structure of this formula, so none was compared.", "The gap in r²SCAN is typically 20 to 30% too narrow, by our tests.", "With spin–orbit coupling a gap in r²SCAN is usually too narrow, so it needn't be nearer the real one than the gap without."], "values": {"formation_energy_eV_per_atom": -1.771, "energy_above_hull_meV_per_atom": 0, "cohesive_energy_eV_per_atom": 4.91, "band_gap_eV": 1.67, "gap_is_direct": false, "least_direct_gap_eV": 2.26, "density_g_per_cm3": 8.74, "volume_Å3_per_atom": 14.26, "magnetic_order": "none", "formation_energy_with_spin_orbit_eV_per_atom": -1.706, "band_gap_with_spin_orbit_eV": 1.55, "least_direct_gap_with_spin_orbit_eV": 2.14, "dimensions_of_bonding": 3, "is_polar": true, "nearest_neighbours_Å": {"W–O": 1.89, "Sn–O": 2.04, "Pb–O": 2.28}, "neighbours": {"Pb1 and Pb2": "7 O at 2.28 to 2.76 Å", "Sn": "6 O at 2.04 to 2.11 Å [SnO₆ octahedron, angles 85 to 95°]", "W": "6 O (3 at 1.89 and 3 at 1.95 Å) [WO₆ octahedron]", "O1": "4 Pb (3 at 2.28 and 1 at 2.39 Å)", "O2 and O5": "1 W at 1.89 to 1.95 Å, 1 Sn at 2.10 to 2.11 Å (W–O–Sn 139 to 140°) and 2 Pb at 2.66 to 2.76 Å", "O3 and O4": "2 Sn at 2.04 to 2.05 Å (131 to 133° apart) and 2 Pb at 2.53 to 2.69 Å"}, "shortest_distances_of_other_pairs_Å": {"Pb–Sn": 3.71, "Sn–Sn": 3.72, "Pb–Pb": 3.73, "Pb–W": 3.74, "Sn–W": 3.74}, "lowest_mixture_of_other_formulas": [{"formula": "Pb2SnO4", "space_group": "P4_2/mbc", "share_of_atoms": 0.5, "formation_energy_eV_per_atom": -1.538, "structure_is_from": "the Materials Project"}, {"formula": "PbWO4", "space_group": "I4_1/a", "share_of_atoms": 0.286, "formation_energy_eV_per_atom": -2.085, "structure_is_from": "the Materials Project"}, {"formula": "SnO2", "space_group": "P4_2/mnm", "share_of_atoms": 0.214, "formation_energy_eV_per_atom": -1.869, "structure_is_from": "the Materials Project"}], "energy_above_that_mixture_meV_per_atom": -6}, "structure": {"cell": {"a": 7.476, "c": 18.558}, "sites": [["Pb", "3a", 0, 0, 0], ["Pb", "9b", 0.1662, 0.8338, 0.8345], ["Sn", "9b", 0.1675, 0.8325, 0.3298], ["W", "3a", 0, 0, 0.4944], ["O", "3a", 0, 0, 0.1289], ["O", "9b", 0.1217, 0.8783, 0.4382], ["O", "9b", 0.1348, 0.8652, 0.6915], ["O", "9b", 0.2017, 0.7983, 0.9686], ["O", "9b", 0.2092, 0.7908, 0.2202]], "relaxed_in": "r²SCAN", "before_relaxation": {"source": "a guess, made by putting other elements into another crystal's structure, and relaxing or resizing it with learned potentials", "space_group": "R3m", "cell": {"a": 7.481, "c": 18.551}, "sites": [["Pb", "3a", 0, 0, 0], ["Pb", "9b", 0.1655, 0.8345, 0.8347], ["Sn", "9b", 0.1671, 0.8329, 0.3319], ["W", "3a", 0, 0, 0.497], ["O", "3a", 0, 0, 0.1295], ["O", "9b", 0.1216, 0.8784, 0.4403], ["O", "9b", 0.1348, 0.8652, 0.6942], ["O", "9b", 0.2014, 0.7986, 0.9701], ["O", "9b", 0.2098, 0.7902, 0.2223]]}}, "notes_on_the_results": {"notes": ["Through its 7 O, Pb1 shares edges with 3 Pb and 6 Sn, and corners with 3 Pb. Through its 7 O, Pb2 shares edges with 3 Pb, 4 Sn and 2 W, and corners with 3 Pb. Through its 6 O, Sn shares edges with 6 Pb, and corners with 4 Sn (Sn–O–Sn 131 to 133°) and 2 W. Through its 6 O, W shares edges with 6 Pb, and corners with 6 Sn.", "The formation energy is relative to fcc Pb, grey Sn, bcc W and O₂ molecules.", "The relaxed crystal is itself among the listed phases, one built by analogy with a form of Pb₄Sn₃TeO₁₃.", "No moments survive from a start with parallel spins.", "The band gap is indirect, from a point near k = (0.34, 0.32, 0.5) to Γ. The least direct gap lies at Γ. Here k is in the reciprocal axes of the conventional cell."]}, "run_times": {"relaxation_and_ground_state": ["The learned potential PET-MAD, first guess at the structure, which DFT may not use (21 atoms): 18 s on 4 vCPUs (Intel Xeon).", "r²SCAN single point, 3 runs (21 atoms): from 11 s (3×3×3 k-mesh) to 19 s (5×5×5 k-mesh) on 4 vCPUs (Intel Xeon), summing to 43 s.", "r²SCAN relaxation (21 atoms, 3×3×3 k-mesh, 5 steps): 16 s on 4 vCPUs (AMD EPYC).", "r²SCAN single point with band energies, 2 runs (21 atoms, 3×3×3 k-mesh): 21 s (bands at 17 k-points) and 26 s (bands at 33 k-points) on 4 vCPUs.", "r²SCAN+SOC single point with band energies, 2 runs (21 atoms, 3×3×3 k-mesh): 20 s (bands at 8 k-points) and 25 s (with a search for the band edges over many further k-points) on 16 vCPUs (Intel Xeon).", "Together these used 20 vCPU-minutes."]}}